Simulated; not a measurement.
{"formula": "In2SiF6", "space_group": "Fmmm", "property": "relaxed structure and formation energy", "method": {"name": "r²SCAN+rVV10", "program": "dft", "known_error": "On layered crystals in our tests, it missed measured formation enthalpies by 0.08 eV per atom and volumes by 1.9% on average; but in 131 F-rich crystals, r²SCAN+rVV10, mostly without a U, made every volume smaller than the measured one, by 6% on average. Its competing phases and elements may have used any of our builds. Put on one zero, their energies agreed within 0.13 meV per atom in nine of ten, but about one magnetic run in fifty ended in another state."}, "notes": ["The hull is built from a list of measured and predicted phases of these elements, in the same method. Most of those were relaxed by a learned potential and then loosely by DFT, which in a few left the potential's cell as it was.", "A label such as F1 counts that element's sites, in the structure's order.", "The formation energy is relative to fcc In, diamond Si and F₂ molecules.", "The gap of a halide in r²SCAN+rVV10 is typically 25 to 35% too narrow, by our tests."], "values": {"formation_energy_eV_per_atom": -2.779, "energy_above_hull_meV_per_atom": 0, "cohesive_energy_eV_per_atom": 4.49, "band_gap_eV": 2.51, "gap_is_direct": false, "least_direct_gap_eV": 3.24, "density_g_per_cm3": 4.35, "volume_Å3_per_atom": 15.78, "magnetic_order": "none", "dimensions_of_bonding": 2, "is_polar": false, "nearest_neighbours_Å": {"Si–F": 1.69, "In–F": 2.47}, "neighbours": {"In": "4 F (2 at 2.47 and 2 at 2.53 Å) [InF₄, all to one side, with angles of 64, 72 and 138°]", "Si": "6 F (4 at 1.69 and 2 at 1.71 Å) [SiF₆ octahedron]", "F1": "1 Si at 1.71 Å and 2 In at 2.47 Å", "F2": "1 Si at 1.69 Å and 1 In at 2.53 Å (Si–F–In 155°)"}, "shortest_distances_of_other_pairs_Å": {"In–Si": 3.68, "In–In": 3.88}, "lowest_mixture_of_other_formulas": [{"formula": "SiF4", "space_group": "I-43m", "share_of_atoms": 0.556, "formation_energy_eV_per_atom": -3.401, "structure_is_from": "the Materials Project"}, {"formula": "InF3", "space_group": "Pnma", "share_of_atoms": 0.296, "formation_energy_eV_per_atom": -2.841, "structure_is_by_analogy": true}, {"formula": "In", "share_of_atoms": 0.148}], "energy_above_that_mixture_meV_per_atom": -48}, "structure": {"cell": {"a": 6.041, "b": 7.084, "c": 13.273}, "sites": [["In", "8i", 0, 0, 0.3417], ["Si", "4a", 0, 0, 0], ["F", "8g", 0.2837, 0, 0], ["F", "16m", 0, 0.1666, 0.0906]], "relaxed_in": "r²SCAN+rVV10", "before_relaxation": {"source": "a guess, made by putting other elements into another crystal's structure, and relaxing or resizing it with learned potentials", "space_group": "C2/m", "cell": {"a": 6.122, "b": 7.175, "c": 7.093, "beta": 110.35}, "sites": [["In", "4i", 0.3414, 0, 0.6847], ["Si", "2a", 0, 0, 0], ["F", "4i", 0.2857, 0, 0.014], ["F", "8j", 0.0604, 0.165, 0.1806]]}}, "notes_on_the_results": {"notes": ["DFT reaches this structure both by itself and after a learned potential has taken the relaxation's first steps. No distortion of lower symmetry was looked for, except any that an order of spins or orbitals brings, so the crystal may be unstable against one.", "The crystal's relaxation began in space group C2/m with 9 atoms in the primitive cell, and ended within 0.03 Å of the higher symmetry of space group Fmmm.", "Through its 4 F, In shares an edge with 1 In, and corners with 4 Si. Through its 6 F, Si shares corners with 8 In.", "The strongest bonds, judged by their lengths, form layers, and the shortest contact between those is In–F at 3.53 Å.", "The InF₃ in the mixture lies 9 meV per atom below a measured form, which is in space group R-3c (COD 1535574).", "Another structure of this formula, one built by analogy with a form of Tl₂SiF₆, in space group Fm-3m, lies 27 meV per atom above the crystal.", "No moments survive from a start with parallel spins.", "The band gap is indirect, from Γ to the zone-boundary point k = (0, 1, 1). The least direct gap lies at a point near k = (0, 1, 0.4). Here k is in the reciprocal axes of the conventional cell."]}, "run_times": {"relaxation_and_ground_state": ["The learned potential PET-MAD, first guess at the structure, which DFT may not use (9 atoms): 12 s on 4 vCPUs (AMD EPYC).", "r²SCAN+rVV10 single point, 2 runs (9 atoms, 75 k-points, spin-polarised): 8 to 12 s each on 4 vCPUs (AMD EPYC).", "r²SCAN+rVV10 relaxation, 2 runs (9 atoms): 10 s (75 k-points, 9 steps) and 10 s (300 k-points, 2 steps) on 16 vCPUs (AMD EPYC).", "r²SCAN+rVV10 relaxation, 2 runs (9 atoms, 45 k-points): 13 s (5 steps) and 13 s (7 steps) on 4 vCPUs (AMD EPYC).", "r²SCAN+rVV10 single point with band energies (9 atoms, 72 k-points, bands at 135 k-points): 9 s on 16 vCPUs (AMD EPYC).", "r²SCAN+rVV10 single point with band energies, 2 runs (9 atoms, 72 k-points): 14 s (bands at 30 k-points) and 15 s (bands at 48 k-points) on 4 vCPUs (AMD EPYC).", "Together these used 14 vCPU-minutes."]}}